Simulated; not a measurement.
{"formula": "BaLaTi2O5", "space_group": "P4/mmm", "property": "magnetic ground state among collinear orders", "method": {"name": "r²SCAN+U (U = 1.4 eV on Ti)", "program": "dft", "known_error": "On oxides and halides with a U in our tests, it told rightly whether a magnet has a net moment or is an antiferromagnet in 158 of 184, missed measured ordered moments by 0.3 μB on average, and gave an order to 10 of 11 that really have none. Its competing phases and elements may have used any of our builds. Put on one zero, their energies agreed within 0.13 meV per atom in nine of ten, but about one magnetic run in fifty ended in another state."}, "notes": ["The moments are spins alone, and a site's is that within a sphere whose radius is about 0.4 of its atom's shortest bond.", "A label such as O1 counts that element's sites, in the structure's order.", "A U can give moments to a compound with one d electron that really has none, as it does the metal SrVO₃, and VO₂, whose ions really pair."], "caution": "Some of these results are doubtful; see the notes after them.", "values": {"magnetic_order": "antiferromagnetic", "kind_of_order_is_decided_in_this_method": true, "net_moment_μB_per_formula_unit": 0.0, "site_moments_μB": {"Ti": [0.43, -0.43], "O1": [0.04, -0.04]}, "list_of_orders": [{"order": "the ground state's order (spins opposed in all of the Ti–Ti pairs at 3.67 Å, none at 3.98 Å and none at 4.04 Å)", "energy_meV_per_magnetic_atom": -1.8}, {"order": "parallel spins", "energy_meV_per_magnetic_atom": 0}, {"order": "spins opposed in all of the Ti–Ti pairs at 3.67 Å, none at 3.98 Å and all at 4.04 Å", "energy_meV_per_magnetic_atom": 21}, {"order": "spins opposed in all of the Ti–Ti pairs at 3.67 Å, half at 3.98 Å and none at 4.04 Å (0.2 μB on Ti)", "energy_meV_per_magnetic_atom": 28}]}, "structure": {"cell": {"a": 3.988, "c": 7.705}, "sites": [["Ba", "1a", 0, 0, 0], ["La", "1b", 0, 0, 0.5], ["Ti", "2h", 0.5, 0.5, 0.2621], ["O", "1c", 0.5, 0.5, 0], ["O", "4i", 0, 0.5, 0.2784]], "relaxed_in": "r²SCAN+U (U = 1.4 eV on Ti)", "starting_structure": "a calculated one, made by putting other elements into a structure from the Materials Project or the Crystallography Open Database and relaxing it with the learned potential PET-OMat"}, "ground_state": {"method": "r²SCAN+U", "program": "dft", "energy_above_hull_meV_per_atom": 32}, "notes_on_the_results": {"notes": ["By their coarse meshes of k-points, the list's energies can be several meV off.", "The lowest calculated mixture of competing phases rests on the fitted energy of Ti, with which that metal's compounds are usually off by 0.1 eV for each of its atoms, and seldom by over 0.3. Alloys and other metal-rich compounds of Ti are left out in r²SCAN+U, and one of them might lower the mixture.", "Spins are opposed in all of the Ti–Ti pairs at 3.67 Å and in none at 3.99 Å. The spins form (001) layers 3.7 to 4.0 Å apart, two up and two down. The pairs that O bridges at over 140° are Ti–O–Ti at 3.99 Å (173°) and 4.04 Å (180°), all parallel.", "This is the lowest state found from 13 collinear starts. The list's distances and energies, per Ti, are from rougher runs with fewer k-points, on the structure relaxed from parallel spins. With the two compared states relaxed and with the full k-points, this state lies 6.3 meV per Ti below parallel spins. The list leaves out further states, from +29 up.", "The Ti ions lie on a symmetry axis and, by a rough count from the net moment, may have their d level partly filled, and no run started from a Jahn–Teller distortion that alternates from ion to ion. So r²SCAN+U could have missed a gap that needs such a distortion, or an order of the orbitals or charges.", "The electrons with a U may settle in several states, and this is the lowest that a search found in this cell.", "The crystal comes out as a metal with its U, which suits insulators: a U favours moments, and an order of charges or orbitals that would open a gap can be missed."]}}